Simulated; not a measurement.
{"fragment": "SiH3", "formula": "SiH3", "covered_by": "Ti*, 24 in the cell, or 17.6 a nm²", "face": "C54-TiSi₂(111)", "about": "Part of a network of reactions for the thermal atomic layer deposition of TiSi2 on itself. The slab was cut from the crystal at rev-vdW-DF2's lattice (a = 4.805, b = 8.267, c = 8.541 Å), and is 6.9 Å thick, with its lowest 42% of atoms held and Si outermost. In rev-vdW-DF2 it had the lowest surface energy of 26 endings of 9 low-index faces that aren't polar, each in its smallest cell, at chemical potentials midway between those of the film's equilibria with its two neighbouring solids. In rev-vdW-DF2's tests of this slab with Cl, CO and an adatom, a finer k-mesh than the energies' moved an energy of adsorption by up to 0.01 eV (1.1%), a wider cell (where the site was the same) by 0.006 eV (0.5%), and more held layers by 0.04 eV (3.5%), where the percentages are of those energies' mean size. The film is taken to be this form of the crystal, though it may grow in another, or be amorphous.", "method": "Plane-wave PAW DFT in our DFT code. rev-vdW-DF2 made the structures and vibrations, from starts that learned potentials proposed, and r²SCAN+rVV10, optB88-vdW and RPBE are single points on those structures. optB88-vdW is close kin to rev-vdW-DF2, so their agreement shows little. RPBE has no dispersion, so it binds large fragments too weakly, to the slab and to each other. A star marks what is adsorbed. Energies are electronic, with no zero-point energy unless they say so. PET-MAD ran with D3 dispersion. The slab is Ti24Si48, with its lowest 30 atoms held, in a cell of 1.36 nm² by 25 Å, with a dipole correction. Its k-mesh is 2×2 shifted for structures and 3×3 for energies, which are extrapolated from a Gaussian smearing of 0.2 eV. Each energy had a search for lower electronic states. rev-vdW-DF2's also tested for a magnet, and the other methods have spin only where it found one. In a bond or a structure the slab's atoms are marked (s) and the layer's (l), and z is from the slab's highest atom under the layer alone. Atoms count as bonded within 1.22 times the sum of their covalent radii plus 0.1 Å, and hollows of different stacking aren't told apart. Wavenumbers are with the slab held still, so by the reduced mass the stretch of a bond to one of its atoms is too low, by up to about half where that atom is much the lighter. The layer is held still too, so the stretch of a heavy atom's bond to one of its light atoms can be several times too low. The layer serves as the surface. Its atoms stay near their places in the lowest arrangement found in which all touch the slab, and none of the slab's moves by over about 1.8 Å. Each energy is taken against that layer alone. Whatever the equation names is added to the whole layer. Whether such a layer would form, or last at a process's temperature, isn't tested here.", "the_layer_alone_in_rev-vdW-DF2": {"copies_by_their_bonds": {"Ti to 2 Si": 6, "Ti to 1 Si": 6, "Ti to 4 Si and 2 Ti": 6, "Ti to 3 Si and 1 Ti": 6}, "contacts_of_bonding_length_between_copies": {"Ti–Ti": 78}, "it_rebuilds_the_face": "It moves atoms of the slab by up to about 0.9 Å."}, "known_errors": ["Against 9 binding energies of H, O and small molecules on Ru, Rh and Ir, derived from measurements, the mean absolute error was 0.33 eV (29% of the mean size) in rev-vdW-DF2, 0.49 (43%) in r²SCAN+rVV10, 0.33 (29%) in optB88-vdW and 0.29 (25%) in RPBE. In rev-vdW-DF2, all of them were too strong. RPBE's error is mostly that of NH₃ and two alkanes, which it binds too weakly or not at all. In rev-vdW-DF2, 7 differences between them of over 0.2 eV (0.61 on average) were 25% off, and 100% had the right sign. So rev-vdW-DF2 missed our pass mark (0.2 eV and 25%, with differences under 50% off and 85% right in sign). Trends between faces are barely tested. No measured case had a halogen, a precursor or a large ligand, or was on Mo or a compound.", "That check is of clean faces. Among spectators only two values were checked, water's binding among O on Ru and CO's barrier to burning among O on Rh (with 0.44 of a layer, against the measured 0.5), and the mean absolute error was 0.18 eV (20% of the mean size) in rev-vdW-DF2, 0.33 (37%) in r²SCAN+rVV10, 0.18 (21%) in optB88-vdW and 0.27 (30%) in RPBE. These are too few for a pass.", "A lower arrangement may exist. A fragment that is no step's reactant has seldom had such a start.", "Of 161 random states and tops on covered faces, a search twice as long from another seed found one lower by over 0.1 eV for 29 (18%), by 1.12 eV at most, and only a higher one for 25. It found one for 1 of the 2 that had none.", "In 14 random cases with no spin in the narrower cells, VASP's r²SCAN+rVV10 gave the saddles' heights over their two ends within 0.008 eV of this program's on average (1.0% of their mean size), and 0.04 eV at worst."], "search": "The learned potential PET-MAD relaxed 32 starts, and then 16 changes to the lowest. Another learned potential relaxed the lowest again, with more starts. DFT relaxed 4 of the proposed structures.", "reaction": "SiH4(g) → SiH3* + 0.5 H2(g)", "its_energy_eV": {"covered": {"rev-vdW-DF2": -2.1, "r²SCAN+rVV10": -2.18, "optB88-vdW": -2.01, "RPBE": -1.54, "range": "0.64 eV, 33% of their mean size (0.17 eV without RPBE)", "signs": "agree"}, "clean": {"rev-vdW-DF2": -0.4, "r²SCAN+rVV10": -0.43, "optB88-vdW": -0.35, "RPBE": 0.02}}, "rise_from_the_clean_face_eV": {"rev-vdW-DF2": -1.69, "r²SCAN+rVV10": -1.75, "optB88-vdW": -1.66, "RPBE": -1.57, "range": "0.18 eV, 11% of their mean size (0.09 eV without RPBE)", "signs": "agree"}, "in_rev-vdW-DF2": {"bonded": "Si to 4 Ti; H to 1 Ti (×2)", "bonded_on_the_clean_face": "Si to 1 Si and 1 Ti; H to 1 Ti", "bonds_to_the_slab_Å": {"Si1–Ti(l)": [2.46, 2.6, 2.61, 2.7], "H3–Ti(l)": [2.12], "H4–Ti(l)": [2.0]}, "own_bonds_Å": {"Si1–H2": 1.57, "Si1–H3": 1.58, "Si1–H4": 1.65}, "bader_charge_e": -1.28, "bader_charges_e": {"Si1": 0.79, "H2": -0.68, "H3": -0.69, "H4": -0.69}, "work_function_eV": {"the_layer_alone": 3.52, "with_it": 3.65}, "moment_of_the_cell_μB": {"the_layer_alone": 4.54, "with_it": 1.86}, "wavenumbers_cm-1": "192 223 303 435 481 564 666 866 1077 1344 1641 1688", "structure_Å": "Si1 0.00 0.00 3.33; H2 -0.72 -1.06 4.24; H3 1.19 0.51 4.25; H4 -1.06 1.23 3.57; Ti(l) -0.67 1.94 1.74; Ti(l) 2.23 1.08 2.49; Ti(l) -0.82 -2.41 2.46; Ti(l) 0.47 -0.47 0.96"}, "doubts": ["Some of these results are doubtful; see the notes after them."], "notes_on_the_results": {"doubts": ["SiH3* had the program's warning on its electronic state: changed order.", "In rev-vdW-DF2 2 of 4 starts of SiH3* didn't stay as they were. The lowest of those became 3 H* + Si*, 2.65 eV below the given state, which may be short-lived."]}, "run_times": ["a search for a fragment's layers with the learned potential PET-MAD (104 atoms): 3,936 s on 16 vCPUs (AMD EPYC).", "anneals by molecular dynamics, and relaxations with a learned potential, and not DFT (96 atoms): 111 s on one shared H100.", "relaxations with a learned potential, and not DFT, 2 runs (96 to 100 atoms): 1 to 7 s each on one shared H100.", "rev-vdW-DF2 relaxation of a slab in our DFT code, 9 runs (96 to 100 atoms): 233 to 808 s each on 16 vCPUs (AMD EPYC, Intel Xeon).", "rev-vdW-DF2 single point on a slab in our DFT code, with a search for lower electronic states, 4 runs (96 to 100 atoms): 204 to 1,617 s each on 16 vCPUs (AMD EPYC, Intel Xeon).", "a search for a fragment's poses with the learned potential PET-MAD (100 atoms): 217 s on 16 vCPUs (AMD EPYC).", "r²SCAN+rVV10 single point on a slab in our DFT code, with a search for lower electronic states, 2 runs (96 to 100 atoms): 794 to 922 s each on 16 vCPUs (AMD EPYC, Intel Xeon).", "optB88-vdW single point on a slab in our DFT code, with a search for lower electronic states, 2 runs (96 to 100 atoms): 272 to 348 s each on 16 vCPUs (AMD EPYC).", "RPBE single point on a slab in our DFT code, with a search for lower electronic states, 2 runs (96 to 100 atoms): 392 to 658 s each on 16 vCPUs (AMD EPYC, Intel Xeon).", "rev-vdW-DF2 force constants of an adsorbate by finite differences in our DFT code (100 atoms): 1,956 s on 16 vCPUs (Intel Xeon)."]}